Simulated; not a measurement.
{"formula": "CuBSe2", "space_group": "Pna2_1", "property": "large polarons", "method": {"name": "r²SCAN, by Fröhlich's model and Feynman's solution of it, from the band masses, the Born charges and the vibrations at Γ", "program": "dft", "known_error": "In our tests on six simple semiconductors and halides, the electrons' coupling lay within 20% of the value that follows from measurements in five (listed by Devreese, arXiv:cond-mat/0004497) and was half of it in CuCl (whose measured phonon we took from memory), and holes, edges of d or f bands and compounds of Pb, Bi or Po weren't tested."}, "notes": ["Spin–orbit coupling is left out. Where an edge is made of the levels of Se, other than s levels, it can change that carrier's mass severalfold, and the other values change with the mass.", "Masses are in electron masses, at the polar phonons' energy from each band edge, and α is the Fröhlich coupling. The model leaves out short-range forces, which can trap a carrier whatever its α.", "Here k is in the reciprocal vectors of the cell that is given.", "The remaining notes are on the crystal's structure and ground state.", "r²SCAN puts Cu's and Ag's filled d levels too high, so such a compound's gap is typically 0.6 to 1.1 eV too narrow, and can close."], "structure": {"cell": {"a": 6.137, "b": 7.381, "c": 5.986}, "sites": [["Cu", "4a", 0.0876, 0.1257, 0], ["B", "4a", 0.0647, 0.6266, 0.0084], ["Se", "4a", 0.0577, 0.6044, 0.6558], ["Se", "4a", 0.1072, 0.144, 0.607]], "relaxed_in": "r²SCAN", "starting_structure": "a calculated one from the Alexandria database"}, "values": {"electron_frohlich_coupling": 0.163, "electron_polaron_binding_meV": 7.6, "electron_polaron_mass_m_e": 0.56, "hole_frohlich_coupling": 0.156, "hole_polaron_binding_meV": 7.2, "hole_polaron_mass_m_e": 0.47, "mean_longitudinal_polar_phonon_meV": 46}, "ground_state": {"method": "r²SCAN", "program": "dft", "energy_above_hull_meV_per_atom": 44, "magnetic_order": "none"}, "notes_on_the_results": {"notes": ["ε∞ is 8.64 and ε₀ is 9.57, and 1/ε∞ − 1/ε₀, as a mean over directions, is 0.0113. The longitudinal polar modes that screen most lie between 18 and 77 meV. One mean stands for them only roughly.", "Electrons, at a point near k = (0, 0, 0.33): the conductivity mass is 0.54, and α uses ⟨√m⟩² = 0.65. Summed over the polar modes, α is 0.16, and with a mean phonon of 47 meV the length √(ħ/2mω) is 11.3 Å. The polaron is bound by 7.6 meV, and its mass is 0.56. With the band's anisotropy, the coupling is taken to add to the polaron's mass as α = 0.20 would in a round band. By direction and band, the masses run from about 0.29 to 2.5 or more, so one mass stands for them only roughly. Another valley at a point near k = (0.32, 0.3, 0.27), 0.09 eV further from the gap, is left out.", "Holes, at Γ: the conductivity mass is 0.45, and α uses ⟨√m⟩² = 0.57. Summed over the polar modes, α is 0.16, and with a mean phonon of 46 meV the length √(ħ/2mω) is 12.0 Å. The polaron is bound by 7.2 meV, and its mass is 0.47. With the band's anisotropy, the coupling is taken to add to the polaron's mass as α = 0.21 would in a round band. By direction and band, the masses run from about 0.18 to 1.2 or more, so one mass stands for them only roughly."]}, "run_times": {"this_property": ["r²SCAN DFPT Γ-point phonons, permittivity and Born charges with their ground state (16 atoms, 72 k-points, further k-points of its own for the field's response): 2.1 min on 16 vCPUs (AMD EPYC).", "r²SCAN single point with band energies, 2 runs (16 atoms, 36 k-points): 15 s (bands at 106 k-points) and 17 s (bands at 56 k-points) on 16 vCPUs.", "r²SCAN single point with band energies, 3 runs (16 atoms, 36 k-points): from 19 s (bands at 1 k-point) to 40 s (bands at 15 k-points) on 4 vCPUs (Intel Xeon), summing to 92 s.", "Together these used 48 vCPU-minutes."]}}